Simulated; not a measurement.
{"material": "amorphous Ge₄₀Si₂₇Se₃₃", "nominal_atomic_percent": {"Ge": 40.0, "Se": 33.0, "Si": 27.0}, "how_its_cells_were_made": "A learned potential (a NEP) cooled 6 melts of about 100 atoms (starting temperature 1200 K) at 0.7 K/ps, under 0.3 GPa, and another, PET-MAD, annealed them. VASP, in r²SCAN+rVV10 without spin, then relaxed each glass's atoms and volume at 0 K. The melts were cooled under a load, which was chosen to bring six trial glasses near their measured densities. So fast a quench leaves more disorder than a real glass has, and the composition may really crystallise or unmix.", "cell": "Number 6 of 6. One cell's values scatter about the glass's.", "atoms_in_the_cell": {"Ge": 40, "Se": 33, "Si": 27}, "structure": {"method": "A learned potential's quench, last relaxed in r²SCAN+rVV10 by our DFT code.", "cubic_cell_side_angstrom": 13.539, "positions_angstrom": {"Ge": [[6.06, 13.08, 5.62], [1.34, 0.04, 3.96], [4.94, 11.23, 10.9], [3.34, 10.03, 0.24], [10.38, 6.16, 10.47], [11.0, 5.26, 8.18], [12.05, 5.46, 0.29], [5.22, 4.14, 2.6], [5.49, 13.25, 9.62], [0.66, 11.04, 10.1], [7.74, 0.4, 9.01], [0.6, 6.77, 13.47], [6.29, 1.94, 5.16], [3.05, 10.12, 9.77], [10.78, 8.54, 11.11], [9.91, 0.34, 10.37], [13.04, 8.28, 3.44], [11.29, 11.43, 13.39], [2.85, 11.13, 4.33], [13.03, 8.58, 7.78], [13.44, 8.75, 1.11], [11.13, 1.99, 12.06], [10.62, 7.24, 3.66], [0.01, 12.98, 8.51], [6.92, 9.81, 10.47], [4.28, 1.51, 10.88], [2.85, 6.19, 0.72], [6.82, 9.4, 4.87], [13.04, 8.86, 10.19], [2.83, 0.49, 12.61], [3.74, 9.59, 2.58], [7.46, 4.67, 13.16], [3.05, 7.82, 10.68], [11.32, 8.92, 13.49], [0.43, 4.6, 10.72], [6.43, 7.41, 10.81], [11.61, 4.47, 11.66], [3.05, 1.81, 1.09], [9.32, 10.33, 10.12], [0.03, 4.98, 8.3]], "Se": [[9.67, 9.63, 3.56], [4.65, 6.48, 9.55], [5.05, 5.65, 6.17], [0.79, 3.21, 6.78], [2.6, 0.32, 7.04], [8.72, 1.88, 5.68], [9.96, 3.68, 2.79], [1.46, 7.05, 4.19], [13.33, 1.3, 10.37], [0.14, 3.76, 3.2], [7.14, 7.24, 3.61], [0.53, 10.46, 6.66], [6.15, 7.57, 13.21], [6.97, 2.7, 8.78], [6.64, 10.06, 8.06], [6.09, 13.12, 0.19], [3.41, 3.21, 3.98], [8.95, 5.39, 6.8], [4.17, 9.3, 5.74], [8.6, 2.32, 13.05], [10.2, 7.03, 1.07], [9.29, 13.4, 2.31], [5.27, 3.73, 12.23], [10.74, 8.36, 6.96], [3.11, 3.16, 9.63], [11.63, 0.22, 5.45], [10.76, 2.83, 8.52], [8.01, 5.5, 10.7], [1.66, 12.48, 1.72], [1.08, 6.85, 7.32], [11.12, 12.25, 8.76], [9.34, 12.01, 12.02], [6.1, 10.46, 2.67]], "Si": [[3.95, 4.03, 0.58], [11.52, 13.07, 1.69], [8.72, 2.03, 1.81], [3.89, 7.88, 12.9], [13.48, 11.7, 12.29], [4.22, 12.07, 12.95], [1.09, 10.65, 0.45], [10.31, 12.25, 6.52], [8.78, 3.28, 7.55], [12.66, 1.38, 0.67], [0.79, 7.01, 11.04], [4.55, 3.44, 5.94], [8.2, 13.31, 6.7], [3.32, 7.22, 2.87], [12.71, 12.58, 3.76], [12.01, 3.52, 1.7], [4.59, 12.78, 7.45], [4.92, 12.3, 3.62], [10.77, 10.15, 5.5], [12.9, 10.39, 4.66], [5.2, 6.15, 3.9], [4.37, 10.44, 7.71], [0.44, 0.43, 12.38], [0.9, 1.75, 2.27], [6.56, 2.18, 2.78], [2.9, 2.57, 7.45], [5.03, 0.58, 2.0]]}}, "density": {"method": "The volume that VASP's r²SCAN+rVV10 gave after the learned potential's quench.", "known_error": "It was about 4% under the measured density in 32 chalcogenide glasses and films.", "g_per_cm3": 4.19}, "thermal_conductivity": {"method": "Calculated by the harmonic theory of Allen and Feldman, in r²SCAN+rVV10 without spin, by our plane-wave PAW DFT code. That relaxed the cell's atoms again at its volume, to 0.003 eV/Å, and found its force constants by perturbation theory, at 300 eV and Γ. They were interpolated to 4×4×4 wavevectors, with the long-ranged forces of the Born charges. A mode's diffusivity sums its couplings to the others by the heat flux, and we gave that sum's delta function a Gaussian's standard deviation of 0.56 meV, which is four spacings of the lower half of the modes. The modes have Bose–Einstein statistics, and the structure is frozen at every temperature. Anharmonicity, the long free paths of sound waves, any electrons' heat and a film's interfaces are left out.", "known_error": "It usually reads low, and it failed its check on changes. For about 35 chalcogenide glasses and films at room temperature, it gave a median of about 0.75 of the measured value, and 0.6 to 1.15 for eight in ten. Most bulk selenides read about 0.7, as did Ge₂Sb₂Te₅, the best-measured film, while one laboratory's films and two Te-rich glasses mostly read high. It followed the changes among bulk Ge–Ga–Se glasses, but among like tellurides it did worse than assuming none. Other temperatures are unchecked, and many such glasses soften or crystallise below 600 K.", "at_300_k_w_per_m_k": 0.249, "along_x_y_and_z_at_300_k_w_per_m_k": [0.247, 0.266, 0.235], "by_temperature_w_per_m_k": {"100 K": 0.209, "150 K": 0.231, "200 K": 0.241, "250 K": 0.246, "300 K": 0.249, "400 K": 0.252, "500 K": 0.254, "600 K": 0.255}}, "dielectric_response": {"method": "Perturbation theory in r²SCAN+rVV10 by our DFT code, on one shifted k-point, with the ions' part from the harmonic modes at Γ. One soft mode can dominate that part in a cell.", "known_error": "These weren't checked against measurements, and defect levels in a quenched cell's gap can inflate them. In 99 chalcogenide cells the electronic constant was a median 6% above that of a method in VASP, and the static one 9%. In this cell, the program warned that the k-points may be too few for this response.", "electronic_dielectric_constant": 12.8, "static_dielectric_constant": 18.5, "mean_born_charges_e": {"Ge": 0.8, "Se": -1.85, "Si": 1.07}}, "run_times": ["r²SCAN+rVV10 relaxation, perturbation theory with a field and Allen–Feldman sums in our DFT code (100 atoms): 784 s on 16 vCPUs (AMD EPYC)."]}